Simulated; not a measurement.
{"formula": "HoPO4", "space_group": "I4_1/amd", "property": "relaxed structure and ground state", "method": {"name": "r²SCAN+rVV10", "program": "our DFT code", "in_general": "The crystal is relaxed with density functional theory in our DFT code, a plane-wave PAW code, using r²SCAN+rVV10, with spin. That is r²SCAN, a meta-GGA functional, with the nonlocal rVV10 term for dispersion forces. DFT starts from a learned potential's guess (PET-MAD or PET-OMat) where that lies near the starting structure, and from the starting structure too where the guess goes far. A few collinear magnetic orders are tried wherever a moment survives, and the relaxation keeps the starting symmetry unless such an order lowers it. All this is at 0 K, for perfectly ordered crystals, without zero-point energy, spin–orbit coupling or a Hubbard U.", "caveats": ["Holding 4f in the core leaves false steps in formation energy. Beyond La's own error against measurement, our sesquioxides in plain r²SCAN are bound too weakly by 0.4 eV for each Pr, 0.25 for Nd and 0.1 for Sm, and too strongly by up to 0.1 for Tb to Er and 0.2 for Tm.", "The steps are smaller in alloys. The energy above competing phases mostly cancels these steps. A frozen 4f shell overstates the lanthanides' contraction. In our r²SCAN tests against measured cells, insulators' volumes were typically 2% too large with Pr or Nd and 1 to 2% too small with Dy to Tm, against 0.5% too large with Y, La or Lu.", "Our PAW files hold the 4f electrons of Ho in the core, as those of a trivalent ion, so its 4f moments and levels are left out unless a method treats that shell by name."]}, "notes": ["Ho is calculated as trivalent, with its 4f electrons held in the core, so their moment and levels are left out. Its PAW file is pslibrary's, regenerated by Quantum ESPRESSO 7.5's atomic code with an added f projector that was set by agreement with VASP.", "Holding 4f in the core leaves false steps in formation energy. Beyond La's own error against measurement, our sesquioxides in plain r²SCAN are bound too weakly by 0.4 eV for each Pr, 0.25 for Nd and 0.1 for Sm, and too strongly by up to 0.1 for Tb to Er and 0.2 for Tm. Gd's and Lu's, with 4f in the valence, are 0.15 and 0.2 too weak on that scale. The steps are smaller in alloys. The energy above competing phases mostly cancels these steps. A frozen 4f shell overstates the lanthanides' contraction. In our r²SCAN tests against measured cells, insulators' volumes were typically 2% too large with Pr or Nd and 1 to 2% too small with Dy to Tm, against 0.5% too large with Y, La or Lu."], "values": {"volume_Å3_per_atom": 11.65, "density_g_per_cm3": 6.17, "band_gap_eV": 6.89, "least_direct_gap_eV": 6.91, "magnetic_order_without_4f_moments": "none"}, "structure": {"origin_choice": 2, "cell": {"a": 6.834, "c": 5.986}, "sites": [["Ho", "4a", 0, 0.75, 0.125], ["P", "4b", 0, 0.25, 0.375], ["O", "16h", 0, 0.0739, 0.2145]], "relaxed_in": "r²SCAN+rVV10", "starting_structure": "a measured one from the Crystallography Open Database", "before_relaxation": {"space_group": "I4_1/amd", "origin_choice": 2, "cell": {"a": 6.877, "c": 6.018}, "sites": [["Ho", "4a", 0, 0.75, 0.125], ["P", "4b", 0, 0.25, 0.375], ["O", "16h", 0, 0.0757, 0.2165]]}}, "measured": ["Measured at an unlisted temperature: a = 6.877 Å and c = 6.018 Å (Ni et al., American Mineralogist 80, 21, 1995; COD 9001657). The relaxed volume is 1.8% smaller. In the measured cell, the relaxed fractional coordinates put every atom within 0.02 Å of its measured place."], "notes_on_the_results": {"notes": ["Relaxed HoPO₄: space group I4_1/amd, 12 atoms in the primitive cell, 11.65 Å³ per atom, 6.17 g/cm³", "Neighbours: Ho has 8 O (4 at 2.28 and 4 at 2.36 Å) [distorted HoO₈ triangular dodecahedron]. P has 4 O at 1.54 Å. O has 1 P at 1.54 Å and 2 Ho at 2.28 and 2.36 Å. The shortest Ho–Ho distance is 3.73 Å.", "Formation energy: −3.390 eV per atom, from hcp Ho (space group P6_3/mmc), black P (space group Cmce; measured enthalpies start from red P or else from white P, which lies higher) and O₂ molecules.", "Magnetism: no moments survive from a start with parallel spins. Ho's 4f moment is left out, since its 4f electrons are held in the core.", "Band gap (r²SCAN+rVV10): 6.89 eV, indirect, from Γ to a point near k = (0.34, 0.34, 0). The least direct gap is 6.91 eV, at Γ. Here k is in the reciprocal axes of the conventional cell."]}, "run_times": {"this_calculation": ["Our DFT code, r²SCAN+rVV10 single point, 2 runs (12 atoms): 17 s (256 k-points) and 18 s (4×4×4 k-mesh, spin-polarised) on 4 vCPUs (Intel Xeon).", "Our DFT code, r²SCAN+rVV10 relaxation (12 atoms, 4×4×4 k-mesh, 5 steps): 22 s on 4 vCPUs (Intel Xeon).", "Our DFT code, r²SCAN+rVV10 single point with band energies, 2 runs (12 atoms, 4×4×4 k-mesh): 12 s (bands at 10 k-points) and 16 s (bands at 50 k-points) on 4 vCPUs (Intel Xeon).", "Together these used 5.7 vCPU-minutes."]}}